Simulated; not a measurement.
{"formula": "Hf3Ir6Si5", "space_group": "Pmmn", "property": "orbital make-up of the electronic states", "method": {"name": "r²SCAN, with Löwdin's projections of the states", "program": "our DFT code", "known_error": "In our tests on 61 crystals, our DFT code and VASP agreed within 0.05 eV on a centre and 1 point on a share nine times in ten, but another choice of orbitals often changes a share by 10 to 60% of itself, and typically moves a centre by 0.1 eV, or by 0.3 for an early metal's d and 0.7 for a metal's p."}, "notes": ["Our DFT code projects the states on free atoms' orbitals, made orthogonal by Löwdin's method, and our own script averages over energy, so counts and shares are approximate.", "A shell's centre is the mean energy of the middle 80% of its filled states, over all its element's atoms, and its marks are the means around their 10% and 90% points. Its count includes its share of the bonds, so a formally empty shell has one too.", "Energies are from the Fermi level, and states are counted down to −12 eV, or −17 for Hf 5d and Si 3p. A shell may have gaps between its marks, so its centre is a mean and needn't be a level. Weight in a distant band can pull a mark far out, and the centre too.", "Densities of states are of both spins, and are converged to about 5%, except beside narrow peaks and in dips. Those at the Fermi level are averaged over about 0.1 eV, so beside a steep edge they take in its tail.", "The rest of the states lies in shells that aren't named, such as most elements' outer s, or in no orbital, as between the atoms. Most metals' empty p shells aren't projected on, so their neighbours' counts and shares take in part of that weight.", "These states are calculated without spin–orbit coupling, which would split Hf 5d and Ir 5d."], "values": {"filled_shells": {"Hf 5d": {"electrons_per_atom": 3.1, "centre_eV": -3.44, "lower_mark_eV": -8.1, "upper_mark_eV": -0.7}, "Ir 5d": {"electrons_per_atom": 8.0, "centre_eV": -3.95, "lower_mark_eV": -6.6, "upper_mark_eV": -1.7}, "Si 3p": {"electrons_per_atom": 2.9, "centre_eV": -5.0, "lower_mark_eV": -8.0, "upper_mark_eV": -1.3}}, "states_at_the_fermi_level_per_eV_per_atom": 0.25, "mean_states_per_eV_per_atom_in_ranges_from_the_fermi_level": {"−1.5 to 0 eV": 0.41, "−0.3 to 0 eV": 0.22, "0 to 0.3 eV": 0.26, "0 to 1.5 eV": 0.38}, "shares_at_the_fermi_level_percent": {"Ir 5d": 40, "Hf 5d": 31, "Si 3p": 19, "the rest": 9}, "states_at_the_fermi_level_per_eV_per_atom_of_its_element": {"Hf 5d": 0.36, "Ir 5d": 0.23, "Si 3p": 0.13}}, "structure": {"origin_choice": 2, "cell": {"a": 3.978, "b": 11.978, "c": 8.888}, "sites": [["Hf", "2a", 0.25, 0.25, 0.2496], ["Hf", "4e", 0.25, 0.5539, 0.2447], ["Ir", "2b", 0.25, 0.75, 0.0145], ["Ir", "2b", 0.25, 0.75, 0.3749], ["Ir", "4e", 0.25, 0.0867, 0.987], ["Ir", "4e", 0.25, 0.5651, 0.5884], ["Si", "2a", 0.25, 0.25, 0.8135], ["Si", "4e", 0.25, 0.1361, 0.5299], ["Si", "4e", 0.25, 0.5916, 0.8527]], "relaxed_in": "r²SCAN", "starting_structure": "a calculated one from the Alexandria database"}, "ground_state": {"method": "r²SCAN", "program": "our DFT code", "energy_above_hull_meV_per_atom": 26, "magnetic_order": "none"}, "notes_on_the_results": {"notes": ["Within 1.5 eV of the Fermi level the density of states, per eV and atom and averaged over about 0.1 eV, is highest (0.68) at +1.20 eV. Within 1.5 eV of the Fermi level it is lowest (0.18) at +0.55 eV."]}, "run_times": {"this_property": ["Our DFT code, r²SCAN single point with density of states (28 atoms, 108 k-points, 816-point k-mesh for the density of states): 3.6 min on 16 vCPUs (Intel Xeon)."]}}